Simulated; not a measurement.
{"formula": "Ba2V2Te2O11", "space_group": "P2_1/m", "property": "formation and cohesive energy", "units": {"formation energy": "eV per atom", "cohesive energy": "eV per atom"}, "notes": ["The measured volume is a single paper's, mostly at room temperature, and other papers' can differ from it by 1 or 2%.", "These energies are for 0 K, without zero-point motion, and without spin–orbit coupling unless their method names it.", "The starting structure is a measured one from the Crystallography Open Database, with 34 atoms in the primitive cell.", "The ground states with a U are in PBE+U (U = 2.4 eV on V).", "A method without structure_from relaxed the crystal itself. Its time sums all of its runs on this crystal, with any search of magnetic orders. A method with structure_from starts from that ground state, whose runs its time leaves out, and so does one with relaxed_again_from, which then relaxes the crystal by its own method. Runs on elements and free atoms, which many crystals share, are mostly left out too. Machines differ, so like runs' times can differ severalfold. K-points are counted before symmetry."], "calculated": {"the local density approximation": [{"method": "LDA", "program": "our DFT code", "notes": ["Its PAW files were made for PBE, and in tests two programs' LDA formation energies typically differed by 0.01 eV per atom, and by 0.02 in oxides."], "values": {"formation energy": -2.444}, "volume_above_measured_percent": -6.3, "vCPU_hours": 0.4, "longest_run": "Our DFT code, LDA single point (34 atoms, 3×3×3 k-mesh, spin-polarised): 24 s on 16 vCPUs (Intel Xeon)"}], "GGAs": [{"method": "BLYP", "program": "our DFT code", "values": {"formation energy": -2.27}, "volume_above_measured_percent": 11.2, "vCPU_hours": 0.32, "longest_run": "Our DFT code, BLYP single point (34 atoms, 72 k-points): 19 s on 16 vCPUs (Intel Xeon)"}, {"method": "PBE", "program": "VASP 6.6.1", "values": {"formation energy": -2.186}, "volume_above_measured_percent": 5.2}, {"method": "PBE", "program": "our DFT code", "values": {"formation energy": -2.179}, "volume_above_measured_percent": 5.4, "vCPU_hours": 0.39, "longest_run": "Our DFT code, PBE relaxation (34 atoms, 3×3×3 k-mesh, 9 steps): 25 s on 16 vCPUs (AMD EPYC)"}, {"method": "PBEsol", "program": "our DFT code", "values": {"formation energy": -2.224}, "volume_above_measured_percent": -1.5, "vCPU_hours": 0.35, "longest_run": "Our DFT code, PBEsol single point with band energies (34 atoms, 3×3×3 k-mesh, bands at 60 k-points): 23 s on 16 vCPUs (Intel Xeon)"}, {"method": "PBEsol", "program": "VASP 6.6.1", "values": {"formation energy": -2.234}, "volume_above_measured_percent": -1.5}, {"method": "revPBE", "program": "our DFT code", "values": {"formation energy": -2.062}, "volume_above_measured_percent": 11.4, "vCPU_hours": 0.32, "longest_run": "Our DFT code, revPBE single point with band energies (34 atoms, 3×3×3 k-mesh, bands at 55 k-points): 18 s on 16 vCPUs (AMD EPYC)"}, {"method": "RPBE", "program": "our DFT code", "values": {"formation energy": -2.061}, "volume_above_measured_percent": 13.5, "vCPU_hours": 0.47, "longest_run": "Our DFT code, RPBE single point with band energies (34 atoms, 18 k-points, bands at 55 k-points): 53 s on 16 vCPUs (Intel Xeon)"}], "GGAs with dispersion forces": [{"method": "BEEF-vdW", "program": "VASP 6.6.1", "values": {"formation energy": -2.225}, "volume_above_measured_percent": 7.5}, {"method": "optB86b-vdW", "program": "VASP 6.6.1", "values": {"formation energy": -2.325}, "volume_above_measured_percent": -0.6}, {"method": "optB88-vdW", "program": "VASP 6.6.1", "values": {"formation energy": -2.394}, "volume_above_measured_percent": 0.6}, {"method": "PBE+D3", "program": "our DFT code", "values": {"formation energy": -2.204}, "volume_above_measured_percent": 0.7, "vCPU_hours": 0.28, "longest_run": "Our DFT code, PBE+D3 single point (34 atoms, 3×3×3 k-mesh, spin-polarised): 19 s on 16 vCPUs (AMD EPYC)"}, {"method": "rev-vdW-DF2", "program": "VASP 6.6.1", "values": {"formation energy": -2.313}, "volume_above_measured_percent": 0.0}, {"method": "revPBE+D3", "program": "our DFT code", "values": {"formation energy": -2.105}, "volume_above_measured_percent": 1.2, "vCPU_hours": 0.39, "longest_run": "Our DFT code, revPBE+D3 single point (34 atoms, 3×3×3 k-mesh, spin-polarised): 25 s on 16 vCPUs (Intel Xeon)"}, {"method": "rVV10", "program": "VASP 6.6.1", "values": {"formation energy": -2.342}, "volume_above_measured_percent": 1.8}, {"method": "vdW-DF-cx", "program": "VASP 6.6.1", "values": {"formation energy": -2.267}, "volume_above_measured_percent": -1.5}, {"method": "vdW-DF2", "program": "VASP 6.6.1", "values": {"formation energy": -2.447}, "volume_above_measured_percent": 8.4}, {"method": "vdW-DF3-opt2", "program": "VASP 6.6.1", "values": {"formation energy": -2.343}, "volume_above_measured_percent": -0.9}], "meta-GGAs": [{"method": "LAK", "program": "VASP 6.6.1", "values": {"formation energy": -2.4}, "volume_above_measured_percent": 3.2, "notes_on_the_results": {"notes": ["Its formation energy is from bcc Ba (space group Im-3m), bcc V (space group Im-3m, antiferromagnetic in LAK, unlike the real metal), trigonal Te (space group P3_121) and O₂ molecules."]}}, {"method": "MS2", "program": "VASP 6.6.1", "values": {"formation energy": -2.254}, "volume_above_measured_percent": 0.5}, {"method": "r²SCAN", "program": "our DFT code", "values": {"formation energy": -2.344, "cohesive energy": 5.24}, "volume_above_measured_percent": 1.0, "vCPU_hours": 0.39, "longest_run": "Our DFT code, r²SCAN relaxation (34 atoms, 3×3×3 k-mesh, 9 steps): 20 s on 16 vCPUs (AMD EPYC)"}, {"method": "r²SCAN", "program": "VASP 6.6.1", "values": {"formation energy": -2.361, "cohesive energy": 5.23}, "volume_above_measured_percent": 0.8}, {"method": "r²SCAN+D3", "program": "our DFT code", "values": {"formation energy": -2.36}, "volume_above_measured_percent": -0.9, "vCPU_hours": 0.33, "longest_run": "Our DFT code, r²SCAN+D3 relaxation (34 atoms, 3×3×3 k-mesh, 9 steps): 19 s on 16 vCPUs (AMD EPYC)"}, {"method": "r²SCAN+D4", "program": "our DFT code", "values": {"formation energy": -2.381}, "volume_above_measured_percent": -0.5, "vCPU_hours": 0.33, "longest_run": "Our DFT code, r²SCAN+D4 relaxation (34 atoms, 3×3×3 k-mesh, 10 steps): 18 s on 16 vCPUs (AMD EPYC)"}, {"method": "r²SCAN+rVV10", "program": "our DFT code", "values": {"formation energy": -2.387, "cohesive energy": 5.37}, "volume_above_measured_percent": -1.6, "vCPU_hours": 0.77, "longest_run": "Our DFT code, r²SCAN+rVV10 single point with band energies (34 atoms, 3×3×3 k-mesh, bands at 70 k-points): 61 s on 16 vCPUs (Intel Xeon)"}, {"method": "SCAN", "program": "VASP 6.6.1", "values": {"formation energy": -2.38}, "volume_above_measured_percent": 0.0, "notes_on_the_results": {"notes": ["Its formation energy is from bcc Ba (space group Im-3m), bcc V (space group Im-3m, ferromagnetic in SCAN, unlike the real metal), trigonal Te (space group P3_121) and O₂ molecules."]}}, {"method": "r²SCAN+rVV10, corrected for spin–orbit coupling", "program": "our DFT code", "structure_from": "r²SCAN+rVV10", "spin_orbit_shift_from": {"formation energy": "r²SCAN+rVV10+SOC in our DFT code"}, "values": {"formation energy": -2.381}, "vCPU_hours": 0.11, "longest_run": "Our DFT code, r²SCAN+rVV10+SOC single point with band energies (34 atoms, 12 k-points, bands at 14 k-points): 25 s on 16 vCPUs (Intel Xeon)"}, {"method": "r²SCAN, corrected for spin–orbit coupling", "program": "our DFT code", "structure_from": "r²SCAN", "spin_orbit_shift_from": {"formation energy": "r²SCAN+SOC in our DFT code"}, "values": {"formation energy": -2.337}, "vCPU_hours": 0.12, "longest_run": "Our DFT code, r²SCAN+SOC single point with band energies (34 atoms, 12 k-points, bands at 13 k-points): 26 s on 16 vCPUs (AMD EPYC)"}], "functionals with a Hubbard U": [{"method": "PBE+U", "program": "our DFT code", "is_fitted_to_such_measurements": true, "notes": ["The reference energies of O₂, F₂, Cl₂ and each metal with a U, and most values of U, were fitted to measured formation enthalpies, which may have included this crystal's."], "values": {"formation energy": -2.374}, "volume_above_measured_percent": 5.6, "vCPU_hours": 0.55, "longest_run": "Our DFT code, PBE+U relaxation (34 atoms, 3×3×3 k-mesh, 11 steps): 56 s on 16 vCPUs (Intel Xeon)"}], "hybrid functionals": [{"method": "B3LYP", "program": "our DFT code", "values": {}, "volume_above_measured_percent": 7.1, "vCPU_hours": 1.2, "longest_run": "Our DFT code, B3LYP relaxation (34 atoms, 8 k-points, 10 steps): 1.8 min on 16 vCPUs (AMD EPYC)"}, {"method": "HSE06", "program": "our DFT code", "values": {"formation energy": -2.209}, "volume_above_measured_percent": 2.6, "vCPU_hours": 1.1, "longest_run": "Our DFT code, HSE06 relaxation (34 atoms, 8 k-points, 8 steps): 91 s on 16 vCPUs (AMD EPYC)", "notes_on_the_results": {"notes": ["Its formation energy is from bcc Ba (space group Im-3m), bcc V (space group Im-3m, ferromagnetic in the lowest state that our search found in HSE06, unlike the real metal; the moments lower it by about 35 meV per atom), trigonal Te (space group P3_121) and O₂ molecules."]}}, {"method": "HSE06+D3", "program": "our DFT code", "values": {"formation energy": -2.226}, "volume_above_measured_percent": -2.8, "vCPU_hours": 1.2, "longest_run": "Our DFT code, HSE06+D3 relaxation (34 atoms, 8 k-points, 8 steps): 1.7 min on 16 vCPUs (AMD EPYC)", "notes_on_the_results": {"notes": ["Its formation energy is from bcc Ba (space group Im-3m), bcc V (space group Im-3m, ferromagnetic in the lowest state that our search found in HSE06+D3, unlike the real metal; the moments lower it by about 35 meV per atom), trigonal Te (space group P3_121) and O₂ molecules."]}}, {"method": "HSEsol", "program": "our DFT code", "values": {"formation energy": -2.262}, "volume_above_measured_percent": -2.3, "vCPU_hours": 4.6, "longest_run": "Our DFT code, HSEsol relaxation (34 atoms, 8 k-points, 9 steps): 14 min on 16 vCPUs (AMD EPYC)", "notes_on_the_results": {"notes": ["Its formation energy is from bcc Ba (space group Im-3m), bcc V (space group Im-3m, ferromagnetic in the lowest state that our search found in HSEsol, unlike the real metal), trigonal Te (space group P3_121) and O₂ molecules."]}}, {"method": "PBE0", "program": "our DFT code", "values": {}, "volume_above_measured_percent": 2.3, "vCPU_hours": 1.2, "longest_run": "Our DFT code, PBE0 relaxation (34 atoms, 8 k-points, 8 steps): 2.3 min on 16 vCPUs (AMD EPYC)"}, {"method": "r²SCAN0", "program": "our DFT code", "values": {}, "volume_above_measured_percent": -0.2, "vCPU_hours": 1.3, "longest_run": "Our DFT code, r²SCAN0 relaxation (34 atoms, 8 k-points, 8 steps): 2.6 min on 16 vCPUs (Intel Xeon)"}, {"method": "r²SCANh", "program": "our DFT code", "values": {}, "volume_above_measured_percent": 0.5, "vCPU_hours": 1.1, "longest_run": "Our DFT code, r²SCANh relaxation (34 atoms, 8 k-points, 7 steps): 69 s on 16 vCPUs (AMD EPYC)"}, {"method": "HSE06, corrected for spin–orbit coupling", "program": "our DFT code", "structure_from": "HSE06", "spin_orbit_shift_from": {"formation energy": "r²SCAN+SOC in our DFT code"}, "values": {"formation energy": -2.202}, "vCPU_hours": 1.5, "longest_run": "Our DFT code, HSE06+SOC single point with band energies (34 atoms, 8 k-points, bands at 1 k-point): 8.8 min on 8 vCPUs (AMD EPYC)", "notes_on_the_results": {"notes": ["Its formation energy is from bcc Ba (space group Im-3m), bcc V (space group Im-3m, ferromagnetic in the lowest state that our search found in HSE06, unlike the real metal; the moments lower it by about 35 meV per atom), trigonal Te (space group P3_121) and O₂ molecules."]}}]}, "without_a_value": [{"methods": ["AM05 in VASP"], "why": "It ran, and gave no value of this that we count. Its report says: Elemental O couldn't be calculated in AM05, so there is no formation energy."}, {"methods": ["r²SCAN in ABINIT"]}, {"methods": ["revTPSS in VASP"], "why": "It gave no result. The electrons did not reach self-consistency."}, {"methods": ["r²SCAN-L in VASP"], "why": "Our set-up doesn't run it."}, {"methods": ["OFR2 in VASP"], "why": "Our set-up doesn't run it."}]}